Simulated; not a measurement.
{"formula": "ThRu2Si2", "space_group": "I4/mmm", "property": "optical response and colour of a metal", "method": {"name": "r²SCAN", "program": "dft", "known_error": "In our tests on 21 metals, its reflectance near 633 nm missed the measured one by 4 percentage points in the median, but by 19 to 28 in copper, TiN and AuAl₂, and in an earlier test by 38 in VN."}, "notes": ["The spectrum is that of independent particles, without local fields or spin–orbit coupling. The free electrons' damping isn't calculated, but taken as 0.1 eV. The transitions between bands are smeared by 0.1 eV, and their lifetimes, which would smooth peaks and dips, are left out.", "A reflectance is a flat surface's at normal incidence, and the colour is that of its mirror reflection in daylight. They and ε are means over polarisations. The film is free-standing and has that mean ε, and the sunlight is AM1.5G. The sphere is far smaller than the wavelength, and a value for a range is a mean over photon energy. The dip is the lowest clear local minimum from 390 to 750 nm, and its place is only rough.", "The lowest plasmon is taken as the first energy at which ε₁ rises through zero with an ε₂ under 2, or under 5 if that zero is sharp. The strongest peak of energy loss can lie far higher. Over 8 eV ε₁ often grazes zero, so the plasmon can be many eV wide, and another zero could have counted. Its energy hasn't been tested against measurement."], "structure": {"cell": {"a": 4.209, "c": 9.744}, "sites": [["Th", "2a", 0, 0, 0], ["Ru", "4d", 0, 0.5, 0.25], ["Si", "4e", 0, 0, 0.3664]], "relaxed_in": "r²SCAN", "starting_structure": "a calculated one from the Materials Project"}, "values": {"unscreened_plasma_energy_of_free_electrons_eV": 4.48, "least_unscreened_plasma_energy_over_polarisations_eV": 3.58, "polarisation_of_plasmon_and_onset": "along c", "lowest_plasmon_eV": 16.68, "interband_onset_eV": null, "reflectance_percent": {"450 nm": 40, "550 nm": 45, "633 nm": 45, "650 nm": 44}, "permittivity_at_633_nm": {"ε1": 10, "ε2": 15}, "dip_in_reflectance": {"wavelength_nm": 400, "reflectance_percent": 38}, "interband_ε2": {"0.5 eV": 24, "0.75 eV": 19, "1 eV": 14, "1.25 eV": 12, "1.5 eV": 12, "2 eV": 16, "3 eV": 12, "5 eV": 13}, "colour_CIELAB": {"L*": 72, "a*": 0, "b*": 4, "C*": 4}, "sunlight_absorbed_by_an_opaque_piece_percent": 51, "daylight_through_a_10_nm_film_percent": 28, "width_of_hyperbolic_range_eV": 0.0, "absorption_of_a_small_sphere_in_water_um2_per_um3": {"400 to 700 nm": 13, "700 to 1350 nm": 7.4}, "mean_interband_ε2_from_800_to_2500_nm": 16}, "ground_state": {"method": "r²SCAN", "program": "dft", "energy_above_hull_meV_per_atom": 0, "magnetic_order": "none"}, "notes_on_the_results": {"notes": ["The free electrons' plasma energy is 4.48 eV (3.6 across c and 5.9 along c). The plasmon is given for light polarised along c, where the crystal conducts best. That polarisation's ε₁ first rises through zero at 1.71 eV, but with an ε₂ of 10 that is too damped to count as a plasmon. The lowest zero that is sharp, or has little loss, is the plasmon at 16.68 eV.", "Up to 8 eV, the mean ε₂ of the transitions between bands has local peaks of 17 at 2.1 eV and 14 at 4.9 eV. For light polarised along c, the ε₂ of the transitions between bands is already over 1 at 0.3 eV, the lowest energy that is looked at, so no onset is given. A clear window, in which it stays under 1 just above the plasmon, is looked for only where the plasmon lies under 5 eV.", "At 633 nm, depending on the polarisation, it reflects 47% across c and 40% along c, a contrast of 7 points.", "The absorption of a small sphere of it in water has no strong, clear peak between 0.5 and 5 eV, but rises to 36 μm² per μm³ by 5 eV. The sphere's plasmon needs ε₁ near −3.5 and a small ε₂.", "From 0.78 eV to 1.71 eV, ε₁ is negative for one polarisation and positive for another, and that is the widest of several such stretches. But to count as hyperbolic it has to be larger in size than ε₂ in both, and no such range is 0.05 eV wide. Within that stretch it comes nearest at 1.36 eV, where ε is 9.3 + 15i across c and −6.2 + 9.7i along c."]}, "run_times": {"this_property": ["r²SCAN single point with independent-particle optics (5 atoms, 800 k-points, 49 empty bands): 7.5 min on 4 vCPUs (AMD EPYC)."]}}